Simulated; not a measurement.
{"material": "amorphous SiO₂/largely crystalline HfO₂ with an oxide layer of 50% Ca and 50% Sn", "family": "dipole layers between amorphous silica and largely crystalline hafnia", "design": {"dopant": "Sn", "codopant": "Ca", "share": 50}, "added_cations_1e14_per_cm2": {"Ca": 3.63, "Sn": 3.63}, "method": "Learned potentials made this structure. NEP89 quenched the two films, and PET-MAD relaxed them, and then, with every mass set to 25 u, melted the middle of the stack at 5000 K, held it at 3200 K for 4.5 ps, cooled it to 1400 K in 9 ps and then to 100 K, and relaxed it. r²SCAN at 500 eV (PAW, Γ point, dipole correction) then relaxed it for up to 12 steps, towards 0.12 eV/Å. Atoms tagged 0 stayed where the potentials put them, and those tagged 2 moved as one body. The undoped stacks' and crystalline oxides' values were calculated beforehand in the DFT code, with the same PAW files. A threshold shift is the vacuum step of a blank, which is the same stack with a layer of HfO₂, less this stack's.", "check_against_measurements": "This method missed its check: for six elements, differences between mean shifts were 0.32 V off, where 0.25 was allowed and predicting no change gives 0.44. That supports a large change's direction, and not its size. The other quantities are unchecked. No measured shift was compared for Ca. No measured shift was compared for Sn.", "limits": "There is no silicon channel, gate metal or fixed charge, and the layer was put at the interface by hand. The potentials have no explicit long-range electrostatics. PET-MAD's energies favour large dipoles more than r²SCAN's do, so it probably exaggerates differences between layers. The slab's free faces can set its gap. The melt's height is fixed by an assumed volume for each oxide, which the added thickness mostly repeats.", "note": "This is one small glass. Its step scatters from glass to glass by 0.6 to 1.2 V, depending on the layer, so only the mean of many is a prediction. A state's shares are as the DFT code divides it among the atoms, and another division would give other shares.", "zero_of_the_shifts": "The blank only adds HfO₂ to HfO₂, which should shift nothing, yet its vacuum step lies 0.26 ± 0.05 V from that of the stack with no layer, for an unknown cause. So the zero of these shifts is unsure by about that much, and those from the blank were mostly more negative than the measured ones.", "threshold_shift_of_all_cells_V": {"mean": -0.522, "standard_error": 0.074, "cells": 123, "mean_from_the_stack_with_no_layer": -0.273}, "r2SCAN": {"vacuum_step_hafnia_less_silica_eV": -1.075, "slab_gap_eV": 2.755, "highest_filled_state_shares": {"Si": 0.01, "O": 0.94, "Hf": 0.0, "Ca": 0.02, "Sn": 0.02}, "lowest_empty_state_shares": {"Si": 0.02, "O": 0.57, "Hf": 0.07, "Ca": 0.01, "Sn": 0.32}, "threshold_shift_V": -0.085, "largest_force_left_eV_per_angstrom": 0.102, "dopants": {"Ca": {"effective_coordination_number": 4.7, "oxygen_bond_angstrom": 2.367, "share_of_its_oxygens_on_Si": 0.55, "share_of_its_oxygens_on_Hf": 0.5}, "Sn": {"effective_coordination_number": 5.02, "oxygen_bond_angstrom": 2.023, "share_of_its_oxygens_on_Si": 0.17, "share_of_its_oxygens_on_Hf": 0.72}}, "Si_O_Si_bridges": 44, "oxygens_on_one_Si": 8, "O_O_bonds": 0}, "structure_from_the_learned_potentials": {"cell_angstrom": [10.5, 10.5, 29.0], "elements": "Si Si O O Si O Si O Si Si O O O O O O Si O O Si O O Si O O O O O Si O O O O Si O O Si Si O O Si O Si Si O O Si Si O O O O O O Si O O O O O O O Si O O Si O Si Si O O Si O O O O O O Hf O Hf O O O Hf O O O O O O O Hf O O Hf O O O Hf O Hf Hf Hf Hf O Hf O Hf Hf O Hf O O O O O Hf O O Hf Hf O O Hf Hf O O O O O O O O O Hf Hf O O O Hf O Hf Hf Ca Sn Sn O O O O O Ca O Ca Ca O Sn O O O Sn O O", "tags": "01010000111000011101111001001111111001100001110001010110001110011110111022211112211121111122122211112122122121122121211221212111121112221121111211111111111111111111", "positions_angstrom": [[4.026, 0.804, 6.088], [7.971, 4.533, 11.002], [7.85, 9.579, 5.242], [7.908, 5.91, 10.058], [6.425, 9.243, 6.0], [7.815, 1.216, 8.456], [9.622, 6.257, 5.918], [5.628, 2.714, 8.736], [4.936, 8.324, 10.46], [2.688, 2.491, 10.804], [1.17, 5.354, 12.584], [0.784, 2.546, 5.398], [5.471, 4.987, 5.449], [0.204, 5.222, 5.217], [9.85, 6.064, 7.536], [6.048, 7.728, 9.477], [6.981, 2.168, 9.476], [1.927, 9.498, 9.1], [6.724, 6.075, 7.51], [6.611, 6.246, 9.126], [0.329, 4.66, 9.888], [3.524, 3.715, 10.146], [0.482, 4.384, 11.522], [9.876, 7.841, 5.571], [8.093, 5.905, 5.408], [4.78, 9.934, 10.382], [2.8, 4.302, 5.337], [1.184, 4.244, 7.41], [6.389, 9.018, 12.889], [6.28, 1.502, 10.816], [1.473, 6.677, 8.724], [2.11, 1.668, 9.542], [6.865, 4.304, 12.092], [4.673, 3.992, 9.029], [5.452, 5.245, 9.647], [3.598, 0.368, 7.622], [8.024, 10.09, 8.366], [1.914, 7.946, 9.661], [5.402, 8.021, 12.018], [4.524, 2.376, 5.932], [1.084, 0.961, 5.701], [5.212, 10.276, 5.616], [9.383, 9.387, 5.812], [8.844, 10.199, 11.39], [9.386, 4.273, 11.873], [3.72, 1.54, 11.662], [1.238, 4.073, 5.798], [2.177, 0.593, 8.411], [4.113, 4.438, 7.589], [8.689, 1.206, 11.771], [6.049, 7.687, 5.602], [3.484, 7.633, 10.219], [2.629, 0.649, 5.22], [8.474, 9.688, 9.854], [2.582, 8.476, 14.842], [6.734, 9.429, 7.602], [9.28, 9.691, 7.417], [1.032, 0.646, 7.288], [7.957, 3.381, 9.824], [1.402, 3.007, 11.604], [1.105, 7.691, 11.07], [10.432, 10.447, 5.119], [4.257, 4.004, 6.032], [4.17, 8.346, 14.448], [6.92, 8.466, 14.348], [0.543, 8.395, 12.447], [2.454, 9.881, 15.663], [0.467, 5.274, 8.43], [5.062, 0.65, 11.416], [5.576, 0.014, 12.878], [10.059, 7.599, 13.492], [6.55, 6.152, 5.915], [5.369, 9.783, 23.069], [7.834, 8.364, 21.726], [2.819, 9.906, 23.182], [1.284, 2.994, 19.284], [9.184, 6.603, 18.887], [0.098, 1.252, 21.168], [2.275, 3.04, 17.075], [10.342, 9.934, 23.225], [9.67, 1.36, 22.872], [3.937, 8.229, 17.275], [0.038, 8.221, 21.115], [3.849, 6.586, 19.199], [9.438, 4.697, 22.739], [9.067, 10.086, 19.358], [1.174, 10.08, 19.487], [8.8, 6.64, 15.799], [5.311, 4.908, 21.142], [6.489, 6.484, 19.522], [2.93, 6.564, 23.11], [7.859, 4.512, 21.555], [4.89, 1.253, 19.14], [0.434, 3.023, 23.019], [8.303, 6.389, 23.2], [6.59, 9.968, 21.499], [5.943, 6.244, 16.175], [4.258, 3.075, 19.45], [5.318, 8.265, 21.047], [2.4, 6.566, 17.683], [5.398, 1.307, 21.263], [5.136, 8.179, 19.041], [4.074, 8.246, 22.62], [1.764, 3.019, 21.493], [7.558, 10.18, 17.801], [2.586, 8.273, 21.206], [1.475, 9.969, 21.576], [8.928, 1.207, 17.298], [4.126, 1.06, 22.873], [10.256, 1.326, 19.066], [1.193, 6.445, 19.398], [9.496, 8.039, 22.777], [0.243, 6.449, 23.081], [6.369, 9.998, 19.483], [2.664, 4.811, 21.265], [6.554, 4.431, 17.93], [5.651, 1.75, 23.881], [4.99, 4.876, 19.114], [9.187, 2.98, 19.213], [8.521, 2.969, 23.581], [6.8, 6.338, 21.682], [10.323, 4.69, 18.916], [7.909, 0.879, 22.151], [0.081, 4.767, 21.073], [4.193, 4.947, 22.774], [7.672, 6.168, 17.535], [6.091, 10.146, 16.278], [3.732, 4.844, 17.32], [0.902, 2.946, 15.581], [3.35, 3.024, 22.944], [3.892, 9.911, 19.215], [6.238, 3.105, 15.513], [3.562, 1.308, 17.531], [5.422, 6.776, 23.057], [2.604, 1.155, 21.352], [1.557, 6.473, 21.512], [7.722, 2.961, 16.97], [1.262, 8.318, 17.668], [5.882, 4.302, 23.561], [1.176, 4.916, 17.315], [2.449, 10.016, 17.757], [6.719, 8.156, 17.657], [10.213, 8.383, 18.925], [6.711, 2.817, 22.641], [4.641, 1.141, 15.405], [4.849, 4.578, 15.507], [5.526, 8.207, 15.884], [9.132, 8.982, 17.097], [6.533, 1.606, 18.061], [4.242, 5.344, 13.896], [3.508, 3.022, 15.532], [10.33, 9.696, 11.833], [7.715, 2.59, 13.174], [2.04, 7.075, 15.528], [3.227, 6.44, 12.49], [0.323, 5.393, 14.889], [1.937, 8.584, 13.312], [10.226, 1.356, 15.657], [8.719, 2.573, 15.168], [9.794, 10.232, 14.645], [8.979, 4.564, 17.259], [9.066, 8.436, 15.069], [0.994, 1.08, 17.356], [7.787, 9.21, 12.172]]}, "structure_after_r2SCAN": {"cell_angstrom": [10.5, 10.5, 29.0], "elements": "Si Si O O Si O Si O Si Si O O O O O O Si O O Si O O Si O O O O O Si O O O O Si O O Si Si O O Si O Si Si O O Si Si O O O O O O Si O O O O O O O Si O O Si O Si Si O O Si O O O O O O Hf O Hf O O O Hf O O O O O O O Hf O O Hf O O O Hf O Hf Hf Hf Hf O Hf O Hf Hf O Hf O O O O O Hf O O Hf Hf O O Hf Hf O O O O O O O O O Hf Hf O O O Hf O Hf Hf Ca Sn Sn O O O O O Ca O Ca Ca O Sn O O O Sn O O", "tags": "01010000111000011101111001001111111001100001110001010110001110011110111022211112211121111122122211112122122121122121211221212111121112221121111211111111111111111111", "positions_angstrom": [[4.026, 0.804, 6.088], [7.93, 4.566, 11.005], [7.85, 9.579, 5.242], [7.856, 5.948, 10.061], [6.425, 9.243, 6.0], [7.815, 1.216, 8.456], [9.622, 6.257, 5.918], [5.628, 2.714, 8.736], [4.821, 8.322, 10.358], [2.63, 2.516, 10.79], [1.09, 5.386, 12.513], [0.784, 2.546, 5.398], [5.471, 4.987, 5.449], [0.204, 5.222, 5.217], [9.85, 6.064, 7.536], [5.921, 7.727, 9.371], [6.976, 2.168, 9.478], [1.898, 9.497, 9.05], [6.724, 6.075, 7.51], [6.565, 6.255, 9.113], [0.285, 4.653, 9.865], [3.496, 3.71, 10.129], [0.42, 4.387, 11.482], [9.876, 7.841, 5.571], [8.093, 5.905, 5.408], [4.673, 9.939, 10.281], [2.8, 4.302, 5.337], [1.184, 4.244, 7.41], [6.274, 9.015, 12.768], [6.199, 1.489, 10.8], [1.514, 6.633, 8.625], [2.084, 1.671, 9.532], [6.805, 4.342, 12.067], [4.663, 3.987, 9.028], [5.424, 5.244, 9.651], [3.598, 0.368, 7.622], [8.024, 10.09, 8.366], [1.823, 7.936, 9.558], [5.35, 8.011, 11.881], [4.524, 2.376, 5.932], [1.084, 0.961, 5.701], [5.212, 10.276, 5.616], [9.383, 9.387, 5.812], [8.765, 10.264, 11.346], [9.339, 4.324, 11.874], [3.638, 1.534, 11.648], [1.238, 4.073, 5.798], [2.177, 0.593, 8.411], [4.113, 4.438, 7.589], [8.607, 1.282, 11.668], [6.049, 7.687, 5.602], [3.357, 7.642, 10.21], [2.629, 0.649, 5.22], [8.364, 9.654, 9.859], [2.256, 8.282, 14.586], [6.734, 9.429, 7.602], [9.28, 9.691, 7.417], [1.032, 0.646, 7.288], [7.919, 3.404, 9.832], [1.336, 3.009, 11.584], [0.828, 7.647, 10.818], [10.432, 10.447, 5.119], [4.257, 4.004, 6.032], [3.831, 8.05, 14.155], [6.68, 8.36, 14.204], [0.294, 8.3, 12.216], [2.172, 9.709, 15.362], [0.467, 5.274, 8.43], [4.948, 0.635, 11.328], [5.407, -0.026, 12.799], [9.752, 7.492, 13.18], [6.55, 6.152, 5.915], [4.856, 9.597, 22.728], [7.322, 8.177, 21.385], [2.307, 9.72, 22.841], [0.787, 2.807, 18.989], [8.736, 6.424, 18.576], [-0.424, 1.074, 20.824], [1.927, 2.872, 16.718], [9.83, 9.748, 22.884], [9.158, 1.174, 22.531], [3.537, 8.017, 16.95], [-0.468, 8.027, 20.777], [3.4, 6.389, 18.871], [8.925, 4.511, 22.398], [8.602, 9.902, 19.043], [0.699, 9.903, 19.148], [8.478, 6.457, 15.474], [4.81, 4.705, 20.795], [6.022, 6.308, 19.191], [2.418, 6.378, 22.769], [7.346, 4.326, 21.214], [4.458, 1.067, 18.781], [-0.078, 2.837, 22.678], [7.791, 6.203, 22.859], [6.078, 9.782, 21.158], [5.581, 6.058, 15.846], [3.806, 2.896, 19.035], [4.808, 8.078, 20.713], [1.979, 6.383, 17.35], [4.886, 1.121, 20.922], [4.697, 7.987, 18.713], [3.561, 8.06, 22.279], [1.251, 2.833, 21.152], [7.132, 10.0, 17.494], [2.074, 8.087, 20.865], [0.963, 9.783, 21.235], [8.514, 0.966, 16.922], [3.613, 0.874, 22.532], [9.804, 1.131, 18.716], [0.725, 6.272, 19.05], [8.983, 7.852, 22.436], [-0.269, 6.263, 22.74], [5.901, 9.797, 19.146], [2.152, 4.625, 20.924], [6.175, 4.255, 17.62], [5.139, 1.564, 23.54], [4.564, 4.697, 18.756], [8.699, 2.782, 18.759], [8.009, 2.783, 23.24], [6.287, 6.152, 21.342], [9.9, 4.508, 18.57], [7.397, 0.693, 21.81], [-0.435, 4.592, 20.724], [3.681, 4.761, 22.433], [7.288, 5.989, 17.186], [5.593, 9.976, 16.025], [3.353, 4.689, 16.938], [0.581, 2.767, 15.223], [2.837, 2.838, 22.602], [3.437, 9.727, 18.89], [5.903, 2.883, 15.231], [3.137, 1.122, 17.191], [4.91, 6.59, 22.716], [2.091, 0.969, 21.01], [1.044, 6.287, 21.171], [7.372, 2.775, 16.714], [0.848, 8.142, 17.339], [5.369, 4.116, 23.22], [0.79, 4.714, 17.001], [2.017, 9.844, 17.45], [6.337, 7.974, 17.35], [9.774, 8.194, 18.586], [6.198, 2.63, 22.3], [4.161, 0.886, 15.018], [4.535, 4.356, 15.18], [5.162, 8.018, 15.61], [8.733, 8.783, 16.794], [6.16, 1.421, 17.8], [4.139, 4.962, 13.446], [3.169, 2.829, 15.209], [10.241, 9.723, 11.72], [7.249, 2.469, 13.04], [1.672, 6.9, 15.244], [3.122, 6.39, 12.381], [-0.185, 5.129, 14.603], [1.677, 8.45, 13.066], [9.868, 1.211, 15.325], [8.415, 2.482, 14.907], [9.55, 10.038, 14.395], [8.604, 4.42, 16.901], [8.777, 8.261, 14.788], [0.584, 0.912, 17.029], [7.704, 9.332, 12.196]]}, "run_times": ["melt and quench of 2 cells with the learned potential PET-MAD, 64 runs (164 atoms): 2,916 to 5,098 s each on 4 vCPUs (AMD EPYC, Intel Xeon).", "r²SCAN relaxation, 128 runs (164 atoms): 119 to 1,020 s each on 16 vCPUs (AMD EPYC, Intel Xeon).", "HSE06 single point, 2 runs (164 atoms): 821 to 843 s each on 16 vCPUs (Intel Xeon)."]}